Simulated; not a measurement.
{"formula": "SrMg3Ag9", "space_group": "C2/m", "property": "Bader charges", "method": {"name": "r²SCAN, with Bader's analysis of the density", "program": "our DFT code", "known_error": "In our tests on over 100 crystals, our DFT code's and VASP's mean charges of an element differed by 0.01 e in the median, and by about 0.3 e at most, in perchlorates, where our DFT code's match a calculation with all the electrons."}, "notes": ["Sites are numbered by element in the order of the structure's list, and are given only where an element's atoms differ by 0.05 e or more.", "A Bader charge is not an oxidation state: in a salt it's usually smaller, and in an alloy it also counts how the atoms share the space.", "Our own script averages the atoms' charges, and gives any maximum of the density on a bond between two like atoms of a non-metal or metalloid to those atoms.", "Electrons between the atoms, as in an electride, count as an atom's unless the density has a maximum there."], "structure": {"cell": {"a": 5.58, "b": 13.652, "c": 7.228, "beta": 111.85}, "sites": [["Sr", "2a", 0, 0, 0], ["Mg", "2d", 0, 0.5, 0.5], ["Mg", "4e", 0.25, 0.25, 0], ["Ag", "2c", 0, 0, 0.5], ["Ag", "8j", 0.1066, 0.3886, 0.2203], ["Ag", "8j", 0.1703, 0.1761, 0.3522]], "relaxed_in": "r²SCAN", "starting_structure": "a calculated one from the Alexandria database"}, "values": {"mean_charges_e": {"Sr": 1.4, "Mg": 1.5, "Ag": -0.65}, "charges_of_unlike_sites_e": {"Ag1": -0.49, "Ag2": -0.78, "Ag3": -0.57}, "mean_basin_volumes_Å3": {"Sr": 19.5, "Mg": 6.6, "Ag": 24.0}}, "ground_state": {"method": "r²SCAN", "program": "our DFT code", "energy_above_hull_meV_per_atom": 63, "magnetic_order": "none"}, "run_times": {"this_property": ["Our DFT code, r²SCAN single point with Bader charges (13 atoms, 420 k-points): 34 s on 16 vCPUs (Intel Xeon)."]}}